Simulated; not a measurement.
{"formula": "CaLaMnSnO6", "space_group": "P1", "property": "dielectric response", "method": {"name": "r²SCAN+U (U = 1.7 eV on Mn) finite displacements for the vibrations and the Born charges, by forces and Berry phases, and HSE06 perturbation theory for the electronic permittivity, at 0 K, in its magnetic order", "program": "dft", "known_error": "In our tests of this method on magnetic insulators in which HSE06 gave a value, most of them with a U, the electronic permittivity was typically 5% from the measured one (12 crystals, whose mean errors reached 10%), and the static one typically 7% (15, many measured at room temperature, whose mean errors reached 21%)."}, "notes": ["Perturbation theory here doesn't take r²SCAN with spin, so the electronic permittivity is HSE06's, on the same structure.", "The indices and the reflectance, at normal incidence, hold well below the gap and above the vibrations, and the polarisability is by Clausius and Mossotti's relation. A single permittivity is a mean over directions, and the single index and the reflectance follow from the mean electronic permittivity. The principal indices are listed lowest first, and the birefringence is their spread.", "Tensors have x along a and y in the plane of a and b, and a Born tensor is that of the atom at its site's listed position, with a row for each direction of the field. An element's sites are numbered in the structure's order.", "The listed frequencies are harmonic, at Γ and transverse, with each degenerate set given once. Stability away from Γ wasn't calculated.", "The static permittivity is for a cell that keeps its shape, so it leaves out any part from a piezoelectric strain.", "The values leave out spin–orbit coupling.", "The remaining notes are on the crystal's structure and ground state.", "In our tests on oxides, the gap in r²SCAN with a U missed measured ones by 0.5 eV on average, and was about as often too wide as too narrow.", "r²SCAN+U can choose the wrong magnetic order, or give one to a crystal that really has none.", "With a U, an order of the d orbitals can distort a crystal far more than it really does."], "caution": "Some of these results are doubtful; see the notes after them.", "structure": {"cell": {"a": 5.617, "b": 5.745, "c": 7.746, "alpha": 89.4, "beta": 89.52, "gamma": 86.14}, "sites": [["Ca", "1a", 0, 0, 0], ["Ca", "1a", 0.4891, 0.6028, 0.4982], ["La", "1a", 0.0069, 0.0951, 0.5012], ["La", "1a", 0.5189, 0.509, 0.0011], ["Mn", "1a", 0.0059, 0.5537, 0.2522], ["Mn", "1a", 0.5034, 0.0508, 0.7513], ["Sn", "1a", 0.0071, 0.5519, 0.7503], ["Sn", "1a", 0.5038, 0.0496, 0.2492], ["O", "1a", 0.0918, 0.5827, 0.0099], ["O", "1a", 0.2028, 0.8294, 0.7036], ["O", "1a", 0.2211, 0.8563, 0.2945], ["O", "1a", 0.2945, 0.3574, 0.2977], ["O", "1a", 0.314, 0.3401, 0.6999], ["O", "1a", 0.409, 0.0797, 0.9912], ["O", "1a", 0.589, 0.0175, 0.5094], ["O", "1a", 0.7061, 0.7706, 0.8011], ["O", "1a", 0.7149, 0.7445, 0.2088], ["O", "1a", 0.7893, 0.2393, 0.2022], ["O", "1a", 0.8164, 0.2696, 0.8008], ["O", "1a", 0.9098, 0.5251, 0.4929]], "relaxed_in": "r²SCAN+U (U = 1.7 eV on Mn)", "starting_structure": "a calculated one from the Alexandria database"}, "values": {"static_permittivity": 19.8, "electronic_permittivity": 4.4, "ionic_permittivity": 15.4, "refractive_index": 2.1, "principal_refractive_indices": [2.041, 2.121, 2.128], "birefringence": 0.086, "reflectance_below_the_gap": 0.125, "electronic_polarisability_Å3_per_formula_unit": 15.8, "static_permittivity_tensor": [[19.5, 0.5, 0.4], [0.5, 18.6, 0.3], [0.4, 0.3, 21.3]], "electronic_permittivity_tensor": [[4.35, -0.16, -0.06], [-0.16, 4.37, -0.07], [-0.06, -0.07, 4.47]], "born_charges_e": [{"site": "Ca1", "mean": 2.45, "tensor": [[2.48, -0.13, -0.01], [-0.1, 2.48, -0.06], [-0.04, -0.1, 2.4]]}, {"site": "Ca2", "mean": 2.47, "tensor": [[2.55, 0.13, -0.04], [0.09, 2.47, -0.04], [-0.05, 0.07, 2.39]]}, {"site": "La1", "mean": 4.22, "tensor": [[4.25, -0.3, -0.08], [-0.39, 4.24, -0.14], [-0.12, -0.18, 4.18]]}, {"site": "La2", "mean": 4.23, "tensor": [[4.45, 0.26, -0.02], [0.32, 4.15, -0.08], [-0.11, 0.1, 4.09]]}, {"site": "Mn1", "mean": 3.35, "tensor": [[3.5, -0.26, 0.09], [-0.45, 2.96, -0.37], [-0.33, -0.2, 3.58]]}, {"site": "Mn2", "mean": 3.38, "tensor": [[2.94, -0.52, 0.12], [-0.39, 3.56, -0.12], [-0.35, 0.1, 3.65]]}, {"site": "Sn1", "mean": 4.43, "tensor": [[4.28, -0.24, -0.35], [-0.57, 4.31, 0.24], [0.38, 0.12, 4.69]]}, {"site": "Sn2", "mean": 4.44, "tensor": [[4.15, -0.69, -0.38], [-0.28, 4.43, 0.09], [0.3, -0.28, 4.75]]}, {"site": "O1", "mean": -2.47, "tensor": [[-2.46, 0.11, 0.1], [0.11, -1.6, 0.01], [0.22, -0.01, -3.35]]}, {"site": "O2", "mean": -2.42, "tensor": [[-2.3, -0.21, -0.02], [-0.11, -2.75, 0.46], [-0.2, 0.44, -2.22]]}, {"site": "O3", "mean": -2.4, "tensor": [[-2.51, -0.05, 0.37], [-0.21, -2.45, -0.27], [0.23, -0.34, -2.24]]}, {"site": "O4", "mean": -2.38, "tensor": [[-2.68, 0.68, 0.14], [0.73, -2.65, 0.17], [0.12, 0.17, -1.81]]}, {"site": "O5", "mean": -2.38, "tensor": [[-2.5, 0.69, -0.31], [0.65, -2.84, 0.07], [-0.34, 0.06, -1.79]]}, {"site": "O6", "mean": -2.37, "tensor": [[-1.8, -0.2, 0.14], [-0.27, -1.95, -0.18], [0.16, -0.13, -3.37]]}, {"site": "O7", "mean": -2.47, "tensor": [[-2.48, -0.22, 0.14], [-0.24, -1.53, -0.15], [0.24, -0.09, -3.4]]}, {"site": "O8", "mean": -2.47, "tensor": [[-2.5, 0.67, 0.06], [0.6, -3.08, 0.5], [0.12, 0.45, -1.82]]}, {"site": "O9", "mean": -2.48, "tensor": [[-2.77, 0.62, -0.34], [0.75, -2.81, -0.22], [-0.32, -0.27, -1.86]]}, {"site": "O10", "mean": -2.35, "tensor": [[-2.45, -0.1, -0.18], [-0.21, -2.34, 0.25], [-0.34, 0.2, -2.26]]}, {"site": "O11", "mean": -2.38, "tensor": [[-2.4, -0.25, 0.44], [-0.1, -2.46, -0.13], [0.3, -0.17, -2.27]]}, {"site": "O12", "mean": -2.4, "tensor": [[-1.73, 0.02, 0.11], [0.07, -2.14, -0.03], [0.16, 0.05, -3.32]]}], "infrared_active_frequencies_cm-1": [90, 94, 103, 128, 133, 145, 149, 156, 159, 160, 163, 168, 174, 185, 195, 205, 214, 222, 231, 240, 246, 251, 258, 269, 272, 274, 289, 295, 301, 310, 313, 320, 328, 330, 345, 357, 384, 390, 398, 407, 421, 426, 433, 448, 464, 474, 485, 499, 559, 568, 578, 588, 591, 594, 655, 661, 695], "permittivity_that_each_adds": [0.54, 0.17, 0.1, 0.09, 0.84, 0.27, 1.0, 1.17, 0.41, 0.19, 0.65, 0.48, 0.4, 0.06, 0.2, 0.1, 0.21, 0.53, 0.13, 0.09, 0.17, 0.46, 0.16, 1.16, 0.5, 0.78, 0.18, 0.05, 0.3, 0.14, 0.76, 0.08, 0.36, 0.07, 0.03, 0.3, 0.41, 0.65, 0.03, 0.05, 0.05, 0.1, 0.01, 0.01, 0.0, 0.0, 0.02, 0.03, 0.02, 0.24, 0.01, 0.2, 0.29, 0.15, 0.0, 0.0, 0.0], "other_optical_frequencies_cm-1": [], "highest_polar_longitudinal_frequency_cm-1": 718}, "ground_state": {"method": "r²SCAN+U", "program": "dft", "energy_above_hull_meV_per_atom": 40, "magnetic_order": "ferromagnetic", "kind_of_order_is_decided_in_this_method": false}, "notes_on_the_results": {"notes": ["Of the 15.4 that the ions add to the mean permittivity, 1.17 comes from the vibration at 156 cm⁻¹ (kinetic energy 31% Ca, 29% La and 21% O). The lowest vibration that adds 0.1 or more is at 90 cm⁻¹ (59% La, 22% Sn and 12% O), and adds 0.54. The polar vibrations' mean frequency, weighted by what each adds and taken over inverse squares, is 187 cm⁻¹.", "The lowest optical vibration's kinetic energy is 59% La, 22% Sn and 12% O, and the highest one's 100% O.", "Where the gap without exact exchange is narrow or closed, as it is here, HSE06's electronic permittivity can be far off.", "For comparison, the crystal was relaxed again and calculated wholly in PBEsol, with a U of 3.9 eV on Mn. Its volume there is 0.6% smaller. Its gap on the k-mesh is then 1.02 eV. That gives a mean electronic permittivity of 5.40 and a static one of 21.3, with the lowest vibration at 88 cm⁻¹. That relaxation, and any run in PBEsol with phonons or Berry phases, count in this record's times, but not in its values.", "The remaining notes are on the crystal's structure and ground state.", "The crystal's relaxation began in space group Pc with 20 atoms in the primitive cell, and didn't keep that symmetry.", "The magnetic order is undecided, since an order that lay near or below parallel spins in rougher runs has no final run on this structure.", "The gap depends on the magnetic order: on the k-points of the final runs in r²SCAN+U, an order with opposed spins at +1.9 meV per Mn has a gap about 0.6 eV wider than the given order's."]}, "run_times": {"this_property": ["r²SCAN+U finite-difference Γ-point phonons with their ground state (20 atoms, 96 k-points, spin-polarised): 21 min on 16 vCPUs (AMD EPYC).", "r²SCAN+U single point with Berry-phase polarisation, 121 runs (20 atoms, 245 k-points, spin-polarised): 42 s to 3.1 min each on 16 vCPUs, summing to 2.8 h.", "HSE06 single point (20 atoms, 36 k-points, spin-polarised): 7.4 min on 16 vCPUs (AMD EPYC).", "HSE06 DFPT permittivity and Born charges with their ground state (20 atoms, 36 k-points, further k-points of its own for the field's response, spin-polarised): 8.8 min on 32 vCPUs (AMD EPYC).", "PBEsol+U single point, 5 runs (spin-polarised): from 28 s (40 atoms, 3×3×3 k-mesh) to 91 s (40 atoms, 96 k-points) on 16 vCPUs, summing to 4.8 min.", "PBEsol+U search for the lowest filling of the orbitals (40 atoms, 8 k-points, spin-polarised, light settings): 1.8 min on 4 vCPUs (Intel Xeon).", "PBEsol+U relaxation (40 atoms, 36 k-points, spin-polarised, 6 steps): 2.8 min on 16 vCPUs (Intel Xeon).", "PBEsol+U single point with band energies, 3 runs (20 atoms, 150 k-points, spin-polarised): from 32 s (bands at 15 k-points) to 2.4 min (bands at 144 k-points) on 16 vCPUs (Intel Xeon), summing to 3.6 min.", "PBEsol+U DFPT Γ-point phonons, permittivity and Born charges with their ground state (20 atoms, 96 k-points, further k-points of its own for the field's response, spin-polarised): 14 min on 16 vCPUs (Intel Xeon).", "Together these used 64 vCPU-hours."]}}